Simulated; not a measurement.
{"formula": "LaPdAuGa2", "space_group": "P4/nmm", "property": "plasma frequency and Fermi velocity", "method": {"name": "r²SCAN", "program": "The DFT code and BoltzTraP2 26.3.1", "known_error": "In our tests on 28 metals, its plasma frequencies missed the measured ones by 13% in the median and were mostly too high, most of all in the magnets Fe and FeSn, at 1.7 and 2.6 times the measured."}, "notes": ["BoltzTraP2 interpolated the bands from 115 irreducible k-points. The sums over the Fermi surface are at 300 K, without spin–orbit coupling. The plasma frequency is Drude's, unscreened. All electrons are taken to have one mean free path λ, which isn't calculated. Correlations that make electrons heavier are left out."], "structure": {"origin_choice": 2, "cell": {"a": 4.436, "c": 10.279}, "sites": [["La", "2c", 0.25, 0.25, 0.2498], ["Pd", "2a", 0.75, 0.25, 0], ["Au", "2c", 0.25, 0.25, 0.6356], ["Ga", "2b", 0.75, 0.25, 0.5], ["Ga", "2c", 0.25, 0.25, 0.884]], "relaxed_in": "r²SCAN", "starting_structure": "a calculated one from the Open Quantum Materials Database"}, "values": {"plasma_frequency_eV": 4.26, "rms_fermi_velocity_1e5_m_per_s": 5.23, "resistivity_times_mean_free_path_1e-16_ohm_m2": 14.9, "lowest_plasma_frequency_eV": 2.3, "highest_plasma_frequency_eV": 4.96, "resistivity_times_mean_free_path_along_best_axis_1e-16_ohm_m2": 10.9, "resistivity_times_mean_free_path_along_worst_axis_1e-16_ohm_m2": 54.2}, "ground_state": {"method": "r²SCAN", "program": "dft", "energy_above_hull_meV_per_atom": 0, "magnetic_order": "none"}, "notes_on_the_results": {"notes": ["The plasma frequency is 4.96 eV in the ab plane and 2.30 along c, with a root mean square of 4.26. On their own k-mesh, these sums have 0.51 states per eV and atom at the Fermi level.", "The resistivity times λ is 10.9 × 10⁻¹⁶ Ω m² in the ab plane and 54.2 along c, with a harmonic mean of 14.9."]}, "run_times": {"this_property": ["r²SCAN single point with band energies (10 atoms, 256 k-points, bands at 50 k-points): 22 s on 4 vCPUs (AMD EPYC).", "r²SCAN single point with band energies, 2 runs (10 atoms, 256 k-points): 14 s (bands at 320 k-points) and 20 s (bands at 115 k-points) on 16 vCPUs.", "BoltzTraP2, band interpolation and Boltzmann transport, 2 runs (10 atoms, 8 bands): 4 s (50 irreducible k-points) and 4 s (115 irreducible k-points) on 4 vCPUs (Intel Xeon).", "Together these used 11 vCPU-minutes."]}}